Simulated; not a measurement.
{"formula": "Ti2GaN", "space_group": "R3m", "property": "optical response and colour of a metal", "method": {"name": "r²SCAN", "program": "dft", "known_error": "In our tests on 21 metals, its reflectance near 633 nm missed the measured one by 4 percentage points in the median, but by 19 to 28 in copper, TiN and AuAl₂, and in an earlier test by 38 in VN."}, "notes": ["The spectrum is that of independent particles, without local fields or spin–orbit coupling. The free electrons' damping isn't calculated, but taken as 0.1 eV. The transitions between bands are smeared by 0.1 eV, and their lifetimes, which would smooth peaks and dips, are left out.", "A reflectance is a flat surface's at normal incidence, and the colour is that of its mirror reflection in daylight. They and ε are means over polarisations. The film is free-standing and has that mean ε, and the sunlight is AM1.5G. The sphere is far smaller than the wavelength, and a value for a range is a mean over photon energy.", "The lowest plasmon is taken as the first energy at which ε₁ rises through zero with an ε₂ under 2, or under 5 if that zero is sharp. The strongest peak of energy loss can lie far higher. Over 8 eV ε₁ often grazes zero, so the plasmon can be many eV wide, and another zero could have counted. Its energy hasn't been tested against measurement."], "caution": "The crystal's structure or ground state is in some doubt; see the notes after the results.", "structure": {"cell": {"a": 2.984, "c": 20.091}, "sites": [["Ti", "3a", 0, 0, 0], ["Ti", "3a", 0, 0, 0.2178], ["Ga", "3a", 0, 0, 0.4416], ["N", "3a", 0, 0, 0.6099]], "relaxed_in": "r²SCAN", "starting_structure": "a calculated one from the Alexandria database"}, "values": {"unscreened_plasma_energy_of_free_electrons_eV": 3.78, "least_unscreened_plasma_energy_over_polarisations_eV": 2.76, "polarisation_of_plasmon_and_onset": "across c", "lowest_plasmon_eV": 15.53, "interband_onset_eV": null, "reflectance_percent": {"450 nm": 51, "550 nm": 49, "633 nm": 49, "650 nm": 49}, "permittivity_at_633_nm": {"ε1": 4.1, "ε2": 18}, "interband_ε2": {"0.5 eV": 25, "0.75 eV": 26, "1 eV": 30, "1.25 eV": 30, "1.5 eV": 26, "2 eV": 18, "3 eV": 14, "5 eV": 15}, "colour_CIELAB": {"L*": 75, "a*": 0, "b*": -1, "C*": 1}, "sunlight_absorbed_by_an_opaque_piece_percent": 46, "daylight_through_a_10_nm_film_percent": 24, "width_of_hyperbolic_range_eV": 0.0, "absorption_of_a_small_sphere_in_water_um2_per_um3": {"400 to 700 nm": 14, "700 to 1350 nm": 5.0}, "mean_interband_ε2_from_800_to_2500_nm": 28}, "ground_state": {"method": "r²SCAN", "program": "dft", "energy_above_hull_meV_per_atom": 29, "magnetic_order": "none"}, "notes_on_the_results": {"notes": ["The free electrons' plasma energy is 3.78 eV (4.2 across c and 2.8 along c). The plasmon is given for light polarised across c, where the crystal conducts best. That polarisation's ε₁ first rises through zero at 0.79 eV, but with an ε₂ of 32 that is too damped to count as a plasmon. The lowest zero that is sharp, or has little loss, is the plasmon at 15.53 eV.", "Up to 8 eV, the mean ε₂ of the transitions between bands has local peaks of 30 at 1.2 eV and 15 at 4.8 eV. For light polarised across c, the ε₂ of the transitions between bands is already over 1 at 0.3 eV, the lowest energy that is looked at, so no onset is given. A clear window, in which it stays under 1 just above the plasmon, is looked for only where the plasmon lies under 5 eV.", "At 633 nm, depending on the polarisation, it reflects 48% across c and 52% along c, a contrast of 5 points by the unrounded values.", "Between 0.5 and 5 eV, a small sphere of it in water absorbs with its most prominent peak at 3.89 eV, where its cross-section for each volume is 34 μm² per μm³ and ε is −0.04 + 8.3i for the polarisation that absorbs most. The sphere's plasmon needs ε₁ near −3.5 and a small ε₂.", "From 3.39 eV to 3.89 eV, ε₁ is negative for one polarisation and positive for another, and that is the widest of several such stretches. But to count as hyperbolic it has to be larger in size than ε₂ in both, and no such range is 0.05 eV wide. Within that stretch it comes nearest at 3.52 eV, where ε is 1.4 + 12i across c and −0.72 + 12i along c.", "The remaining notes are on the crystal's structure and ground state.", "The crystal lies 29 meV per atom above another structure of this formula, one from the Materials Project in space group P6_3/mmc."]}, "run_times": {"this_property": ["r²SCAN single point with independent-particle optics (4 atoms, 1,350 k-points, 28 empty bands): 20 min on 4 vCPUs (AMD EPYC)."]}}